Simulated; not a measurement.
{"formula": "Cs2GeTe4", "space_group": "Pnma", "property": "refractive index and optical absorption", "method": {"name": "r²SCAN+rVV10 by independent particles, moved to HSE06's gap, without excitons, local fields, phonons or spin–orbit coupling", "program": "dft", "known_error": "In our tests on 54 crystals with direct gaps over 1.2 eV, it missed the refractive index measured below the gap by 3% on average, while Abbe numbers were about a quarter too high, and absorption near the edge was often only half the measured."}, "notes": ["Local fields, which are strong in a molecule or a molecular ion, would lower the index most along its bonds, and can halve the birefringence. If p, d or f levels of Te form a band edge, spin–orbit coupling mixes them, which can brighten a weak or forbidden transition, though not one that parity forbids, and can shrink the spread between polarisations.", "The onsets share the error of HSE06's gap. In our tests on 150 semiconductors to which it gave 1 to 4 eV, HSE06 missed the measured gap by 0.3 eV on average, and was up to about 1 eV too narrow in ionic ones.", "The remaining notes are on the crystal's structure and ground state.", "Without spin–orbit coupling, a narrow gap in r²SCAN+rVV10 of a compound of Sb, Te, Hg or Tl can be too wide as well as too narrow."], "caution": "Some of these results are doubtful; see the notes after them.", "structure": {"cell": {"a": 12.548, "b": 11.559, "c": 7.642}, "sites": [["Cs", "8d", 0.1447, 0.0573, 0.0965], ["Ge", "4c", 0.4381, 0.25, 0.9931], ["Te", "4c", 0.2891, 0.25, 0.7582], ["Te", "4c", 0.3817, 0.25, 0.3162], ["Te", "8d", 0.0696, 0.0767, 0.5861]], "relaxed_in": "r²SCAN+rVV10", "starting_structure": "a calculated one from the Materials Project"}, "values": {"refractive_index_at_long_wavelengths": 2.98, "electronic_permittivity": 8.89, "refractive_index_at_589_nm": 3.15, "refractive_index_at_589_nm_by_polarisation": {"along a": 3.3, "along b": 3.05, "along c": 3.16}, "birefringence_at_long_wavelengths": 0.357, "birefringence_at_589_nm": 0.258, "abbe_number": null, "onset_of_direct_absorption_at_1_per_μm_eV": 1.05, "onset_above_band_gap_eV": 0.05, "onset_of_direct_absorption_at_10_per_μm_eV": 1.61, "direct_absorption_at_589_nm_per_μm": 30, "efficiency_of_an_ideal_solar_cell_0.5_μm_thick_by_direct_absorption_percent": 29.9}, "ground_state": {"method": "r²SCAN+rVV10", "program": "dft", "energy_above_hull_meV_per_atom": 0, "magnetic_order": "none"}, "notes_on_the_results": {"notes": ["Every transition is moved up by 0.34 eV, which makes the least direct gap 1.03 eV, as in HSE06. That is also its band gap, to within 0.02 eV.", "The transition across r²SCAN+rVV10's least direct gap, at Γ, is weak: its Kane energy 2|p|²/m is 0.54 eV, as a mean over polarisations (0.00 along a, 0.00 along b and 1.6 along c). The first transition at that point whose mean Kane energy is 1 eV or more lies 1.00 eV higher.", "Some polarisation reaches 1 per μm at 1.03 eV, and at 1.23 eV all of them do, a spread of 0.21 eV. By axis, it is first reached at 1.13 eV along a, 1.23 eV along b and 1.03 eV along c.", "Up to 8 eV, the mean ε₂, smoothed by 0.1 eV, has peaks of 8.2 at 2.1 eV, 7.9 at 2.9 eV and 6.9 at 4.5 eV.", "Light of 589 nm lies above the direct gap, so the index there is the real part of a complex one, which we haven't tested and which can change fast with the wavelength. The mean index doesn't rise from 656 nm to 486, where it is 3.53 and 2.75, so it has no Abbe number.", "Sunlight (AM1.5G) offers 47.9 mA/cm² above the band gap of 1.01 eV, of which a film 500 nm thick on a mirror, with no reflection at its front, absorbs 45.4. With only the radiative loss of a perfect absorber with that gap, a film's efficiency would be 29.9%.", "Spin–orbit coupling, which is left out, narrows the least direct gap by 0.07 eV, and may move the onsets by as much.", "The remaining notes are on the crystal's structure and ground state.", "Learned potentials relaxed some other structures of this formula and put them higher, and DFT didn't calculate them, so one may still be lower."]}, "run_times": {"this_property": ["HSE06 single point with band energies (28 atoms, 4 k-points, bands at 7 k-points): 49 s on 32 vCPUs (AMD EPYC).", "r²SCAN+rVV10 single point with independent-particle optics (28 atoms, 45 k-points, 376 bands, k·p interpolation between the k-points): 95 s on 16 vCPUs (AMD EPYC).", "r²SCAN+rVV10 single point with independent-particle optics (28 atoms, 45 k-points, 1 k-point for the optics, 49 empty bands): 52 s on 16 vCPUs (AMD EPYC).", "Together these used 65 vCPU-minutes."]}}